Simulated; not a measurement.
{"formula": "LaPd4Pt2", "space_group": "I4/mmm", "property": "plasma frequency and Fermi velocity", "method": {"name": "r²SCAN", "program": "The DFT code and BoltzTraP2 26.3.1", "known_error": "In our tests on 28 metals, its plasma frequencies missed the measured ones by 13% in the median and were mostly too high, most of all in the magnets Fe and FeSn, at 1.7 and 2.6 times the measured."}, "notes": ["BoltzTraP2 interpolated the bands from 2728 irreducible k-points. The sums over the Fermi surface are at 300 K, without spin–orbit coupling. The plasma frequency is Drude's, unscreened. All electrons are taken to have one mean free path λ, which isn't calculated. Correlations that make electrons heavier are left out."], "values": {"plasma_frequency_eV": 4.94, "rms_fermi_velocity_1e5_m_per_s": 5.02, "resistivity_times_mean_free_path_1e-16_ohm_m2": 11.4, "lowest_plasma_frequency_eV": 4.44, "highest_plasma_frequency_eV": 5.79, "resistivity_times_mean_free_path_along_best_axis_1e-16_ohm_m2": 8.68, "resistivity_times_mean_free_path_along_worst_axis_1e-16_ohm_m2": 13.5}, "structure": {"cell": {"a": 6.76, "c": 5.364}, "sites": [["La", "2a", 0, 0, 0], ["Pd", "8h", 0.2953, 0.2953, 0], ["Pt", "4d", 0, 0.5, 0.25]], "relaxed_in": "r²SCAN", "starting_structure": "a calculated one from the Alexandria database"}, "ground_state": {"method": "r²SCAN", "program": "dft", "energy_above_hull_meV_per_atom": 28, "magnetic_order": "none"}, "notes_on_the_results": {"notes": ["The plasma frequency is 4.44 eV in the ab plane and 5.79 along c, with a root mean square of 4.94. On their own k-mesh, these sums have 0.65 states per eV and atom at the Fermi level.", "The resistivity times λ is 13.5 × 10⁻¹⁶ Ω m² in the ab plane and 8.68 along c, with a harmonic mean of 11.4."]}, "run_times": {"this_property": ["r²SCAN single point with band energies, 2 runs (7 atoms, 320 k-points): 16 s (bands at 75 k-points) and 21 s (bands at 163 k-points) on 4 vCPUs (AMD EPYC).", "r²SCAN single point with band energies, 9 runs (7 atoms, 320 k-points): from 11 s (bands at 320 k-points) to 18 s (bands at 1,063 k-points) on 16 vCPUs (AMD EPYC), summing to 1.9 min.", "BoltzTraP2, band interpolation and Boltzmann transport, 5 runs (7 atoms, 9 bands): from 7 s (75 irreducible k-points) to 80 s (2,728 irreducible k-points) on 4 vCPUs (AMD EPYC), summing to 2.1 min.", "Together these used 41 vCPU-minutes."]}}